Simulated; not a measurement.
{"formula": "La2PdAl3", "space_group": "R-3m", "property": "orbital make-up of the electronic states", "method": {"name": "r²SCAN, with Löwdin's projections of the states", "program": "our DFT code", "known_error": "In our tests on 61 crystals, our DFT code and VASP agreed within 0.05 eV on a centre and 1 point on a share nine times in ten, but another choice of orbitals often changes a share by 10 to 60% of itself, and typically moves a centre by 0.1 eV, or by 0.3 for an early metal's d and 0.7 for a metal's p."}, "notes": ["Our DFT code projects the states on free atoms' orbitals, made orthogonal by Löwdin's method, and our own script averages over energy, so counts and shares are approximate.", "A shell's centre is the mean energy of the middle 80% of its filled states, over all its element's atoms, and its marks are the means around their 10% and 90% points. Its count includes its share of the bonds, so a formally empty shell has one too.", "Energies are from the Fermi level, and states are counted down to −12 eV, or −17 for La 5d and Al 3p. A shell may have gaps between its marks, so its centre is a mean and needn't be a level. Weight in a distant band can pull a mark far out, and the centre too.", "Densities of states are of both spins, and are converged to about 5%, except beside narrow peaks and in dips. Those at the Fermi level are averaged over about 0.1 eV, so beside a steep edge they take in its tail.", "The rest of the states lies in shells that aren't named, such as most elements' outer s, or in no orbital, as between the atoms. Most metals' empty p shells aren't projected on, so their neighbours' counts and shares take in part of that weight.", "The d shell of La is wide enough to take in part of the neighbours' states, so its weight in the filled states and at the Fermi level can be too high.", "The f shell of La is empty in the free atom, so its count is mixed in from other states, and its weight in the filled states and at the Fermi level depends much on the projection."], "structure": {"cell": {"a": 5.706, "c": 13.689}, "sites": [["La", "6c", 0, 0, 0.3775], ["Pd", "3a", 0, 0, 0], ["Al", "9d", 0.5, 0, 0.5]], "relaxed_in": "r²SCAN", "starting_structure": "a calculated one from the Alexandria database"}, "values": {"filled_shells": {"La 5d": {"electrons_per_atom": 2.4, "centre_eV": -2.15, "lower_mark_eV": -5.7, "upper_mark_eV": -0.4}, "La 4f": {"electrons_per_atom": 0.2, "centre_eV": -1.45, "lower_mark_eV": -4.0, "upper_mark_eV": -0.2}, "Pd 4d": {"electrons_per_atom": 9.2, "centre_eV": -3.27, "lower_mark_eV": -4.3, "upper_mark_eV": -2.0}, "Al 3p": {"electrons_per_atom": 2.1, "centre_eV": -2.64, "lower_mark_eV": -6.3, "upper_mark_eV": -0.6}}, "states_at_the_fermi_level_per_eV_per_atom": 0.52, "mean_states_per_eV_per_atom_in_ranges_from_the_fermi_level": {"−1.5 to 0 eV": 0.58, "−0.3 to 0 eV": 0.48, "0 to 0.3 eV": 0.64, "0 to 1.5 eV": 0.72}, "shares_at_the_fermi_level_percent": {"La 5d": 45, "Al 3p": 27, "Pd 4d": 8, "La 4f": 6, "the rest": 14}, "states_at_the_fermi_level_per_eV_per_atom_of_its_element": {"La 5d": 0.7, "La 4f": 0.089, "Pd 4d": 0.24, "Al 3p": 0.28}}, "ground_state": {"method": "r²SCAN", "program": "our DFT code", "energy_above_hull_meV_per_atom": 22, "magnetic_order": "none"}, "notes_on_the_results": {"notes": ["Within 1.5 eV of the Fermi level the density of states, per eV and atom and averaged over about 0.1 eV, is highest (1.30) at +0.90 eV. It stays above half of that from +0.58 to +1.13 eV. Within 1.5 eV of the Fermi level it is lowest (0.45) at −0.35 eV.", "The remaining notes are on the crystal's structure and ground state.", "Another structure of this formula, one from Alexandria in space group P6_3/mmc, lies 7 meV per atom below the crystal."]}, "run_times": {"this_property": ["Our DFT code, r²SCAN single point with density of states (6 atoms, 8×8×8 k-mesh, 14×14×14 k-mesh for the density of states): 20 s on 16 vCPUs (Intel Xeon)."]}}